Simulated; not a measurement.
{"formula": "Hf4NbIr3", "space_group": "I4/mmm", "property": "Bader charges", "method": {"name": "r²SCAN, with Bader's analysis of the density", "program": "our DFT code", "known_error": "In our tests on over 100 crystals, our DFT code's and VASP's mean charges of an element differed by 0.01 e in the median, and by about 0.3 e at most, in perchlorates, where our DFT code's match a calculation with all the electrons."}, "notes": ["Sites are numbered by element in the order of the structure's list, and are given only where an element's atoms differ by 0.05 e or more.", "A Bader charge is not an oxidation state: in a salt it's usually smaller, and in an alloy it also counts how the atoms share the space.", "Our own script averages the atoms' charges, and gives any maximum of the density on a bond between two like atoms of a non-metal or metalloid to those atoms.", "Electrons between the atoms, as in an electride, count as an atom's unless the density has a maximum there.", "The values leave out spin–orbit coupling."], "values": {"mean_charges_e": {"Hf": 1.52, "Nb": -0.28, "Ir": -1.93}, "charges_of_unlike_sites_e": {"Ir1": -2.25, "Ir2": -1.77}, "mean_basin_volumes_Å3": {"Hf": 13.2, "Nb": 18.3, "Ir": 23.4}}, "structure": {"cell": {"a": 4.668, "c": 12.96}, "sites": [["Hf", "8g", 0, 0.5, 0.1253], ["Nb", "2a", 0, 0, 0], ["Ir", "2b", 0, 0, 0.5], ["Ir", "4e", 0, 0, 0.2522]], "relaxed_in": "r²SCAN", "starting_structure": "a calculated one from the Alexandria database"}, "ground_state": {"method": "r²SCAN", "program": "our DFT code", "energy_above_hull_meV_per_atom": 40, "magnetic_order": "none"}, "run_times": {"this_property": ["Our DFT code, r²SCAN single point with Bader charges (8 atoms, 800 k-points): 36 s on 4 vCPUs (AMD EPYC)."]}}